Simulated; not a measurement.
{"formula": "GeTe", "space_group": "R3m", "property": "point defect", "of": {"defect": "Cl on Te's site"}, "method": {"name": "r²SCAN+rVV10 supercell at one k-point, searched from several starting structures in PBEsol, corrected for its size, and set against HSE06's band edges, with the energies of the states that are stable or nearly so from a larger supercell of 100 atoms", "program": "VASP 6.6.1, with our DFT code for the band edges and the permittivity, and pydefect 0.10.1 for the correction", "known_error": "This sort of defect wasn't checked systematically, but donors' levels deeper than 0.1 eV were 0.4 eV from measured ones on average, and anion vacancies' 0.6 eV; formation energies were 0.5 eV off for Schottky and Frenkel pairs, nearly all in halides, and a like calculation of neutral oxygen vacancies was 0.8 eV off; those tests had no larger supercell. This method failed a later check on impurities in Ge, which was that check's only host with a gap under 1 eV. It missed 7 of 21 measured levels, and we allowed at most a fifth. With each missed one put at a band edge, it was off by 24% of the gap on average, and a guess of mid-gap by 23%. That leaves out 9 more, which it hadn't settled or hadn't been run for."}, "notes": ["Charges from +1 to −1 were calculated, in a supercell of 50 atoms whose images lie 10.8 Å apart. There, at one mean-value k-point, away from Γ, VASP relaxed 15 defect structures with PBEsol, and then, with r²SCAN+rVV10, the best at each charge that the defect held. A relaxation stops, often at its first step in the second functional, once it is predicted to gain under 4 meV more in the first or 8 meV in the second, and that gain is counted. One that runs out of steps may have up to 50 meV left. The size correction (after Kumagai and Oba) uses a static permittivity of 39 to 104 by axis.", "Cl₂ is taken as no richer than at 1000 K and 1 bar, and all else is at 0 K.", "Only the nearest neighbours are listed, so longer bonds may be left out.", "The remaining notes are on the crystal's structure and ground state.", "A real form can lie above another if it is made at high pressure or temperature. DFT can also misrank two forms, as r²SCAN puts rutile above anatase, and hcp Co above bcc.", "Without spin–orbit coupling, a narrow gap in r²SCAN+rVV10 of a compound of Sb, Te, Hg or Tl can be too wide as well as too narrow."], "caution": "Some of these results are doubtful; see the notes after them.", "structure": {"cell": {"a": 4.172, "c": 10.81}, "sites": [["Ge", "3a", 0, 0, 0], ["Te", "3a", 0, 0, 0.4677]], "relaxed_in": "r²SCAN+rVV10", "starting_structure": "a calculated one from the Materials Project"}, "values": {"host_band_gap_eV": 0.73, "stable_charges": [1, 0], "further_charges_may_be_stable": true, "transition_levels": [{"charges": "+1/0", "above_valence_band_eV": 0.72, "below_conduction_band_eV": 0.0, "kind": "shallow donor"}], "formation_energy_with_fermi_level_at_valence_band_top_eV": {"+1": 0.75, "0": 1.48}, "formation_energy_with_fermi_level_in_mid_gap_eV": 1.11, "growth_for_these_energies": {"favours_the_defect": "most", "chemical_potentials_from_elements_at_0_K_eV": {"Cl": -1.44, "Te": -0.09}, "in_equilibrium_with": ["elemental Ge", "solid GeCl₄ from the Materials Project"]}}, "ground_state": {"method": "r²SCAN+rVV10", "program": "our DFT code", "energy_above_hull_meV_per_atom": 24, "magnetic_order": "none"}, "notes_on_the_results": {"notes": ["Aligned by the mean electrostatic potential, HSE06's valence-band top lies 0.09 eV below r²SCAN+rVV10's, and its conduction-band bottom 0.12 eV above r²SCAN+rVV10's, whose gap is 0.52 eV with the supercell's settings. These values leave out spin–orbit coupling, which narrows the ground state's gap by 0.08 eV. Unless it is said below, a deep level stays put while those edges move, so its depth changes by that edge's shift.", "With r²SCAN+rVV10, VASP also relaxed the states that are stable or nearly so in a larger supercell, of 100 atoms whose images lie 14.0 Å apart, and corrected them likewise. That changed their energies by −0.15 eV at +1, −0.13 eV at 0 and −0.08 eV at −1. The results include those changes, while the structures and any other state's energy are the first cell's. Counting from the valence-band top, the first cell alone gave (+1/0) shallow, under 0.01 eV from the conduction-band bottom by a hydrogen-like model. A still larger cell might move the formation energy by up to as much again, either way.", "The level (+1/0) is shallow: no deeper state of its electron was found by a search that began in PBEsol, and a hydrogen-like model with a calculated band mass of 0.19 free-electron masses binds it by under 0.01 eV.", "At a charge of +1, it has 4 Ge at 2.55 to 3.42 Å, where Te had 6 Ge at 2.81 to 3.23 Å (of which 2 Ge are now 3.15 to 3.52 Å away), and lies 0.4 Å off the site.", "At a charge of −1 the extra electrons spread widely from each of the search's usual starting structures that settled in PBEsol, whose conduction band lies too low. So four distorted starting structures were relaxed again at a k-point where that band lies 0.08 eV higher. None gave a settled structure with those electrons localised in the gap. A DX centre isn't ruled out.", "With the Fermi level at the valence-band top, the formation energy is 2.56 eV at a charge of −1. By these runs that charge is never stable, and in a larger cell the defect may not keep it.", "The functionals r²SCAN+rVV10, HSE06 and DD-RSH-CAM agree that this defect can turn positive (a donor level), and that it is stable at a charge of +1 and 0. A level counts here however deep it is, and needn't dope the crystal. Further charges may be stable in each. The one level that can be compared is (+1/0): r²SCAN+rVV10, HSE06 and DD-RSH-CAM make it shallow by the same hydrogen-like model, and differ by 1% of the gap. These results aren't independent: each hybrid starts from r²SCAN+rVV10's structures and spins and tries no other charge, and r²SCAN+rVV10 takes HSE06's band edges.", "The remaining notes are on the crystal's structure and ground state.", "The crystal lies 24 meV per atom above another structure of this formula, one from Alexandria in space group R-3m, whose strongest bonds, judged by their lengths, form layers."]}, "run_times": {"this_property": ["Our DFT code, r²SCAN single point, 2 runs (2 atoms): 4 s (9×9×9 k-mesh) and 7 s (196 k-points) on 4 vCPUs (Intel Xeon).", "Our DFT code, r²SCAN single point with band energies, 4 runs (2 atoms): from 4 s (432 k-points, bands at 45 k-points) to 12 s (432 k-points, bands at 249 k-points) on 4 vCPUs, summing to 24 s.", "Our DFT code, HSE06 single point with band energies (2 atoms, 7×7×7 k-mesh, bands at 8 k-points): 24 s on 16 vCPUs (AMD EPYC).", "Our DFT code, r²SCAN DFPT Γ-point phonons, permittivity and Born charges with their ground state (2 atoms, 9×9×9 k-mesh, 18×18×18 k-mesh for the density and further k-points of its own for the field's response): 2.0 min on 4 vCPUs (AMD EPYC).", "pydefect, finite-size charge corrections, 15 runs: 1 to 3 s each on 4 vCPUs (AMD EPYC), summing to 30 s.", "Its runs, timed or not, include those on the perfect crystal, and any on an element, but not those behind its hull of competing phases."]}}